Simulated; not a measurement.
{"formula": "SiO2", "space_group": "P3_221", "property": "a dopant's or impurity's charge states, levels and formation energy", "of": {"defect": "Ba on Si's site"}, "series": ["Guests on Si's site in SiO2 (P3_221)", "Ba on Si's site in different crystals"], "results": {"r²SCAN": {"method": {"name": "r²SCAN supercell at one k-point, searched from several starting structures in PBEsol, corrected for its size, and set against HSE06's band edges, with the energies of the states that are stable or nearly so from a larger supercell of 162 atoms", "program": "VASP 6.6.1 for the supercells and the alignment of the band edges, and our DFT code for the host's permittivities, gap in HSE06 and competing phases, with our own scripts for the search, the relaxations and the size correction", "known_error": "As it's run here, against 16 measured levels of s and p elements on a site (12 in Si or Ge), this method was 0.09 eV off on average, or 7% of the gap (34% at worst), where guessing mid-gap is 31% off. That passed our mark. It gave no value for 2 more. The tests of the method as it's run here weren't blind: the calculation, and our rules for which values count, were refined after results on those cases had been seen, though nothing was fitted to them. Localised holes have come out as much as 0.8 eV too deep, which for Zn in Ga₂O₃ was 108% of the measured depth. Formation energies were checked only for 8 interstitial 3d metals in Si, and were 0.43 eV (16%) from measured ones on average, and mostly too low.", "formation_energies": "They are VASP's, all lowered by 0.09 eV, which is our DFT code's difference from it on single points at a charge of −2, each with its own elements. That is because VASP's PAW files here are lighter."}, "values": {"host_band_gap_in_HSE06_eV": 7.79, "stable_charges": null, "transition_levels": [{"charges": "+1/-1", "above_valence_band_eV": null, "below_conduction_band_eV": null}, {"charges": "-1/-2", "above_valence_band_eV": null, "below_conduction_band_eV": null}], "formation_energy_with_fermi_level_at_valence_band_top_eV": {"+1": 4.76, "-1": null, "-2": null}, "formation_energy_with_fermi_level_in_mid_gap_eV": null, "growth_for_these_energies": {"favours_the_defect": "most", "chemical_potentials_from_elements_at_0_K_eV": {"Ba": -6.16, "Si": -6.86}, "in_equilibrium_with": ["O₂ gas at 1000 K and 1 bar", "solid BaSi₂O₅ from the Materials Project"]}, "unpaired_electrons": {"+1": 1, "-1": 1, "-2": 0}}, "bader_charges": {"method": "Bader's partition of r²SCAN's density in our DFT code, on VASP's structures and spins, in units of e. They are usually much smaller than formal charges.", "by_the_cell's_charge": {"+2": {"guest": 1.68, "atom_that_it_replaces": 3.37, "nearest_neighbours": [{"element": "O", "count": 9, "mean_charge": -1.33, "in_the_perfect_crystal": -1.68}]}, "+1": {"atom_that_it_replaces": 3.37, "nearest_neighbours": [{"element": "O", "count": 8, "mean_charge": -1.48, "in_the_perfect_crystal": -1.68}]}, "−2": {"guest": 1.61, "atom_that_it_replaces": 3.37, "nearest_neighbours": [{"element": "O", "count": 4, "mean_charge": -1.62, "in_the_perfect_crystal": -1.68}]}}}, "second_code": {"method": "Our DFT code repeated the stable states in r²SCAN as single points on VASP's structures and spins, with its own PAW files and its own energies of the elements. It then searched each for a lower electronic state, with the spin free and the atoms held. The structures, the band edges, any change in a larger supercell and any hydrogen-like estimate are taken from the first calculation, so those aren't checked. For a localised carrier only the closed shell at its structure was repeated, since its energy is taken from that.", "search_by_charge": {"+2": "It found no state more than 0.05 eV lower.", "+1": "It found no state more than 0.05 eV lower.", "−2": "It found no state more than 0.05 eV lower."}}}, "HSE06": {"method": {"name": "HSE06 supercell at one k-point, with the atoms relaxed from where r²SCAN left them after a search in PBEsol, and also from where the other hybrid did, and corrected for its size, with r²SCAN's changes of energy in a larger supercell of 162 atoms", "program": "Our DFT code, after the semilocal runs in VASP 6.6.1, with our own scripts for the search, the relaxations and the size correction", "known_error": "As it's run here, against 18 measured levels of s and p elements on a site (13 in Si or Ge), this method was 0.08 eV off on average, or 9% of the gap (36% at worst), and mostly too high, where guessing mid-gap is 32% off. That passed our mark. The tests of the method as it's run here weren't blind: the calculation, and our rules for which values count, were refined after results on those cases had been seen, though nothing was fitted to them. It usually binds a localised hole less deeply than the study in r²SCAN does."}, "values": {"host_band_gap_eV": 7.82, "stable_charges": null, "transition_levels": [{"charges": "+1/-1", "above_valence_band_eV": null, "below_conduction_band_eV": null}, {"charges": "-1/-2", "above_valence_band_eV": null, "below_conduction_band_eV": null}]}}, "DD-RSH-CAM": {"method": {"name": "DD-RSH-CAM supercell at one k-point, with the atoms relaxed from where r²SCAN left them after a search in PBEsol, and also from where the other hybrid did, and corrected for its size, with r²SCAN's changes of energy in a larger supercell of 162 atoms", "program": "Our DFT code, after the semilocal runs in VASP 6.6.1, with our own scripts for the search, the relaxations and the size correction", "known_error": "As it's run here, against 16 measured levels of s and p elements on a site (13 in Si or Ge), this method was 0.10 eV off on average, or 10% of the gap (42% at worst), and mostly too high, where guessing mid-gap is 31% off. That passed our mark. It gave no value for 2 more. The tests of the method as it's run here weren't blind: the calculation, and our rules for which values count, were refined after results on those cases had been seen, though nothing was fitted to them. Localised holes have come out over 1 eV too deep, which for Li in MgO is over 150% of the measured depth."}, "values": {"host_band_gap_eV": 10.96, "stable_charges": null, "transition_levels": [{"charges": "+1/-1", "above_valence_band_eV": 4.79, "below_conduction_band_eV": 6.17}, {"charges": "-1/-2", "above_valence_band_eV": null, "below_conduction_band_eV": null}]}}}, "explaining_quantities": {"about": "These are for the first supercell, and the charges that came out stable, except those whose energy is only an estimate. Each functional relaxes from the last one's structure, and stops once it's predicted to gain under 8 meV more (16 in r²SCAN, after its first step), so distances may be a few hundredths of an Å off its own minimum, or still the last one's. One k-point can split bonds that should be equal, by as much as 6% for a soft centre in a narrow gap, and so a splitting of that size doesn't show a real distortion. A guest's move off its site may be false too. Orbitals are Kohn–Sham ones at the supercell's one k-point, which misses the band edges, and count from that functional's own valence-band top with no correction for the cell's charge, so they aren't transition levels. The nearest atoms needn't all be bonded.", "host_band_edges_on_r²SCAN's_structure_with_the_mean_potentials_aligned": {"r²SCAN": {"valence_band_top_eV": 0.0, "conduction_band_bottom_eV": 6.6}, "HSE06": {"valence_band_top_eV": -0.89, "conduction_band_bottom_eV": 6.9}}, "host_static_permittivity_in_r²SCAN_principal_values": [4.4, 4.4, 4.6], "r²SCAN": {"moments_and_shares": "within VASP's atomic spheres", "nearest_atoms_of_the_replaced_atom_Å": {"O": [1.61, 1.61, 1.62, 1.62]}, "by_charge": {"+2": {"is_settled": false, "nearest_atoms_Å": {"O": [2.54, 2.63, 2.7, 2.8, 2.8, 2.85, 2.87, 2.91, 2.92]}, "guest_off_its_site_Å": 1.55, "largest_move_of_a_host_atom_Å": 1.46, "the_cell's_moment_μB": 2, "moment_on_the_guest_μB": 0.01, "highest_filled_orbital": {"eV": 0.24, "percent_on_the_guest": 1}, "lowest_empty_orbital": {"eV": 1.23, "percent_on_the_guest": 3}}, "+1": {"is_settled": false, "nearest_atoms_Å": {"O": [2.4, 2.56, 2.66, 2.82, 2.87, 2.88, 2.9, 2.96]}, "guest_off_its_site_Å": 1.46, "largest_move_of_a_host_atom_Å": 1.43, "the_cell's_moment_μB": 1, "moment_on_the_guest_μB": 0.0, "highest_filled_orbital": {"eV": 1.01, "percent_on_the_guest": 1}, "lowest_empty_orbital": {"eV": 1.32, "percent_on_the_guest": 1}}, "-1": {"is_settled": false, "nearest_atoms_Å": {"O": [2.39, 2.47, 2.6, 2.72, 2.93, 2.95]}, "guest_off_its_site_Å": 1.22, "largest_move_of_a_host_atom_Å": 1.68, "percent_of_the_trapped_carrier_on_the_guest": 0}, "-2": {"is_settled": false, "nearest_atoms_Å": {"O": [2.36, 2.4, 2.48, 2.62]}, "guest_off_its_site_Å": 0.94, "largest_move_of_a_host_atom_Å": 1.76, "the_cell's_moment_μB": 0, "highest_filled_orbital": {"eV": 1.72, "percent_on_the_guest": 6}, "lowest_empty_orbital": {"eV": 7.08, "percent_on_the_guest": 1}}}}, "HSE06": {"moments_and_shares": "Hirshfeld's and Voronoi's, in our DFT code", "nearest_atoms_of_the_replaced_atom_Å": {"O": [1.61, 1.61, 1.61, 1.61]}, "by_charge": {"+2": {"is_settled": false, "nearest_atoms_Å": {"O": [2.56, 2.62, 2.73, 2.75, 2.77, 2.78, 2.81, 2.95, 2.99]}, "guest_off_its_site_Å": 1.61, "largest_move_of_a_host_atom_Å": 1.45, "the_cell's_moment_μB": 2, "moment_on_the_guest_μB": 0.02, "highest_filled_orbital": {"eV": 0.26, "percent_on_the_guest": 1}, "lowest_empty_orbital": {"eV": 2.65, "percent_on_the_guest": 1}}, "+1": {"is_settled": false, "nearest_atoms_Å": {"O": [2.32, 2.63, 2.71, 2.82, 2.85, 2.87]}, "guest_off_its_site_Å": 1.5, "largest_move_of_a_host_atom_Å": 1.38, "the_cell's_moment_μB": 1, "moment_on_the_guest_μB": 0.01, "highest_filled_orbital": {"eV": 1.34, "percent_on_the_guest": 4}, "lowest_empty_orbital": {"eV": 2.96, "percent_on_the_guest": 0}}, "-1": {"is_settled": false, "nearest_atoms_Å": {"O": [2.37, 2.47, 2.6, 2.69, 2.93]}, "guest_off_its_site_Å": 1.22, "largest_move_of_a_host_atom_Å": 1.69, "the_cell's_moment_μB": 1, "moment_on_the_guest_μB": 0.0, "highest_filled_orbital": {"eV": 1.53, "percent_on_the_guest": 2}, "lowest_empty_orbital": {"eV": 3.37, "percent_on_the_guest": 0}}, "-2": {"is_settled": false, "nearest_atoms_Å": {"O": [2.36, 2.38, 2.45, 2.6]}, "guest_off_its_site_Å": 0.93, "largest_move_of_a_host_atom_Å": 1.76, "the_cell's_moment_μB": 0, "highest_filled_orbital": {"eV": 1.79, "percent_on_the_guest": 6}, "lowest_empty_orbital": {"eV": 8.3, "percent_on_the_guest": 1}}}}, "DD-RSH-CAM": {"moments_and_shares": "Hirshfeld's and Voronoi's, in our DFT code", "nearest_atoms_of_the_replaced_atom_Å": {"O": [1.59, 1.59, 1.59, 1.59]}, "by_charge": {"+4": {"is_settled": false, "nearest_atoms_Å": {"O": [2.56, 2.56, 2.57, 2.61, 2.63, 2.76, 2.88, 3.01, 3.07, 3.14, 3.16], "Si": [3.17]}, "guest_off_its_site_Å": 2.21, "the_cell's_moment_μB": 0, "highest_filled_orbital": {"eV": 0.34, "percent_on_the_guest": 0}, "lowest_empty_orbital": {"eV": 10.34, "percent_on_the_guest": 0}}, "+3": {"is_settled": false, "nearest_atoms_Å": {"O": [2.59, 2.59, 2.59, 2.62, 2.78, 2.79, 2.86, 2.97, 3.0]}, "guest_off_its_site_Å": 1.72, "largest_move_of_a_host_atom_Å": 2.08, "the_cell's_moment_μB": 3, "moment_on_the_guest_μB": 0.03, "highest_filled_orbital": {"eV": 0.84, "percent_on_the_guest": 1}, "lowest_empty_orbital": {"eV": 7.32, "percent_on_the_guest": 2}}, "+2": {"is_settled": false, "nearest_atoms_Å": {"O": [2.55, 2.59, 2.71, 2.72, 2.75, 2.76, 2.78, 2.98, 3.03]}, "guest_off_its_site_Å": 1.63, "largest_move_of_a_host_atom_Å": 1.32, "the_cell's_moment_μB": 2, "moment_on_the_guest_μB": 0.02, "highest_filled_orbital": {"eV": 0.18, "percent_on_the_guest": 1}, "lowest_empty_orbital": {"eV": 6.92, "percent_on_the_guest": 3}}, "+1": {"is_settled": false, "nearest_atoms_Å": {"O": [2.32, 2.6, 2.73, 2.81, 2.83, 2.85]}, "guest_off_its_site_Å": 1.52, "largest_move_of_a_host_atom_Å": 1.35, "the_cell's_moment_μB": 1, "moment_on_the_guest_μB": 0.01, "highest_filled_orbital": {"eV": 1.49, "percent_on_the_guest": 6}, "lowest_empty_orbital": {"eV": 7.36, "percent_on_the_guest": 1}}, "-1": {"is_settled": false, "nearest_atoms_Å": {"O": [2.35, 2.42, 2.63, 2.71, 2.91]}, "guest_off_its_site_Å": 1.21, "largest_move_of_a_host_atom_Å": 1.8, "the_cell's_moment_μB": 1, "moment_on_the_guest_μB": 0.01, "highest_filled_orbital": {"eV": 1.73, "percent_on_the_guest": 6}, "lowest_empty_orbital": {"eV": 7.8, "percent_on_the_guest": 1}}, "-2": {"is_settled": false, "nearest_atoms_Å": {"O": [2.35, 2.38, 2.44, 2.62]}, "guest_off_its_site_Å": 0.95, "largest_move_of_a_host_atom_Å": 1.85, "the_cell's_moment_μB": 0, "highest_filled_orbital": {"eV": 2.03, "percent_on_the_guest": 6}, "lowest_empty_orbital": {"eV": 11.45, "percent_on_the_guest": 1}}}}}, "structure": {"host": {"relaxed_in": "r²SCAN", "relaxed_by": "our DFT code", "cell": {"a": 4.92, "c": 5.416}, "sites": [["Si", "3a", 0.4689, 0, "2/3"], ["O", "6c", 0.1439, 0.7308, 0.5489]], "starting_structure": "a measured one from the Crystallography Open Database"}, "defect_in_r²SCAN": {"supercell_vectors_Å": [[-4.92, -8.521, 0.0], [-9.839, 0.0, 0.0], [0.0, 0.0, -10.832]], "the_16_nearest_atoms_from_the_guest_by_charge_Å": {"+2, not settled": [["O", 1.61, -0.71, -1.83], ["O", 1.14, 2.37, -0.09], ["O", 2.31, -0.39, 1.35], ["O", -0.53, -1.68, 2.18], ["O", -2.45, 0.84, -1.07], ["O", -2.61, -0.6, 0.97], ["O", -0.42, 1.8, 2.2], ["O", 2.36, 1.64, -0.48], ["O", 0.24, -2.77, -0.92], ["Si", 0.81, -2.09, -2.27], ["O", -0.68, 1.76, -2.59], ["Si", 0.71, 2.82, 1.52], ["Si", -2.05, -1.97, 1.66], ["Si", -2.06, 2.2, -1.88], ["Si", -3.58, 0.12, -0.14], ["O", -0.38, -1.65, -3.23]], "+1, not settled": [["O", 1.32, -0.54, -1.93], ["O", 2.21, -0.42, 1.23], ["O", 1.07, 2.43, -0.14], ["O", -0.61, -1.74, 2.14], ["O", -2.51, 0.82, -1.14], ["O", -0.5, 1.82, 2.18], ["O", -2.67, -0.63, 0.91], ["O", 0.19, -2.72, -0.97], ["O", 2.34, 1.74, -0.5], ["Si", 0.77, -1.99, -2.33], ["Si", 0.62, 2.83, 1.46], ["O", -0.75, 1.77, -2.68], ["Si", -2.12, -2.01, 1.58], ["Si", -2.12, 2.18, -1.94], ["Si", -3.63, 0.09, -0.21], ["O", -2.02, -3.09, 0.4]], "-1, not settled": [["O", 0.28, 2.36, 0.2], ["O", 2.0, -0.1, 1.44], ["O", -0.08, -2.58, -0.37], ["O", 2.22, 0.56, -1.48], ["O", -2.71, -0.76, 0.82], ["O", -0.84, -1.7, 2.25], ["O", -2.64, 1.06, -0.95], ["O", -0.81, 2.05, -2.41], ["O", -0.83, 1.9, 2.59], ["O", -0.79, -1.6, -2.81], ["Si", 0.16, 2.88, 1.67], ["Si", 0.07, -2.73, -1.97], ["Si", -2.29, -2.11, 1.63], ["Si", 2.62, -1.49, 1.82], ["Si", -3.69, 0.19, -0.06], ["Si", -2.21, 2.43, -1.71]], "-2, not settled": [["O", -0.49, 2.26, 0.5], ["O", 1.75, 0.59, -1.53], ["O", 1.68, -0.01, 1.83], ["O", -0.59, -2.54, -0.24], ["O", -2.9, -0.76, 0.93], ["O", -1.1, -1.71, 2.44], ["O", -2.94, 1.13, -0.82], ["Si", -0.24, -2.73, -1.81], ["O", -1.09, 2.26, -2.22], ["O", -1.12, -1.7, -2.74], ["O", 2.34, -2.37, 0.76], ["Si", 2.3, -1.41, 2.11], ["Si", -0.3, 2.92, 1.89], ["O", 1.27, -2.4, -2.29], ["Si", 2.38, 2.01, -1.75], ["Si", -2.54, -2.09, 1.79]]}}}, "notes": {"on all the methods": ["Charges from +4 to −2 were calculated, in a supercell of 72 atoms whose images lie 9.8 Å apart. There, at one mean-value k-point, away from Γ, VASP relaxed 125 defect structures with PBEsol, and then, with r²SCAN, the best at each charge that the defect held. A relaxation stops, often at its first step in the second functional, once it is predicted to gain under 4 meV more in the first or 8 meV in the second (16 after its first step), and that gain is counted. One that runs out of steps may have up to 50 meV left. The size correction (after Kumagai and Oba) uses a static permittivity of 4.4 to 4.6 by axis. Of the structures in PBEsol, 72 began from random distortions, at charges of +3, +2, +1, 0, −1 and −2, and nine of these came to no usable end. Where PBEsol left other forms near the best there, the lowest few were relaxed in r²SCAN too. Last, three in PBEsol began from the best structure of a nearby charge. That stage, with its finds carried to nearby charges, lowered the first supercell's own state by 0.84 eV at +2, 0.58 eV at +1 and 0.17 eV at −2.", "Only the nearest neighbours are listed, so longer bonds may be left out.", "Every value leaves out spin–orbit coupling, which in r²SCAN hardly changes the host's gap.", "The host was relaxed with its symmetry kept. On a coarser k-mesh that both codes took, VASP's gap with the supercell's PAW files differs from our DFT code's in HSE06 by −0.005 eV (−0.1%), and in DD-RSH-CAM by −0.001 eV (+0.0%).", "DD-RSH-CAM's share of exact exchange comes from the electronic permittivity in r²SCAN, and wasn't made self-consistent. Fitted to the screening in the random-phase approximation on r²SCAN's bands, its inverse range is 1.42 Å⁻¹.", "The search can still miss a lower structure. In 91 settled defects of a random sample, twelve further random starting structures at each charge that they held lowered the least energy at some Fermi level by over 0.1 eV in 11, in r²SCAN's first supercell. The median of those falls was 0.4 eV (17% of the gap), and the largest 1.9 eV. Counting unstable charges too, 27 of 424 states fell by over 0.1 eV. This record's values include no such further random structures.", "At a charge of −2, the stage with random starts replaced the search's earlier state, for a gain of under 0.5 eV. That earlier state didn't go on to any larger supercell or hybrid, where it could be the lower. ", "To scale any error here, 0.1 eV is 1.3% of this crystal's gap in HSE06. The tests and other runs of ours that the methods' notes cite mostly used earlier builds of the programs."], "on r²SCAN": ["Aligned by the mean electrostatic potential, HSE06's valence-band top lies 0.89 eV below r²SCAN's, and its conduction-band bottom 0.30 eV above r²SCAN's, whose gap is 6.60 eV with the supercell's settings. Unless it is said below, a deep level stays put while those edges move, so its depth changes by that edge's shift.", "With r²SCAN, VASP also relaxed the states that are stable or nearly so in a larger supercell, of 162 atoms whose images lie 13.8 Å apart, and corrected them likewise. That changed their energies by +0.32 eV at +3, −0.15 eV at +2, −0.26 eV at +1, −0.01 eV at 0, −0.02 eV at −1 with the hole trapped and −0.21 eV at −2. The results include those changes, while the structures and the relaxation that follows a capture are the first cell's. Any other charge takes the change of the nearest one that was repeated without a trapped carrier. Counting from the valence-band top, the first cell alone gave (+3/+2) at 0.26 eV; (+2/+1) at 0.91 eV; (+1/−1) unsettled at 2.14 eV; (−1/−2) at 4.56 eV. Not all of that is settled. A still larger cell might move (+2/+1) and (−1/−2) by up to as much again, either way.", "The level (+1/−1) isn't settled, since if the localised hole comes out too deep, it comes out too near the valence band. The crossing (+1/−2) doesn't depend on that, and lies 2.96 eV above the valence-band top.", "At a charge of −2, it has 4 O at 2.36 to 2.62 Å, where Si had 4 O at 1.61 Å, and lies 0.9 Å off the site, and one O atom has moved 1.8 Å away from the defect's site. At a charge of +1, with one unpaired electron and 83% of the atoms' spin on two O, it has 8 O at 2.40 to 2.90 Å, where Si had 4 O at 1.61 Å (of which 1 O is now 2.96 Å away), and lies 1.5 Å off the site, and 4 O atoms have moved 1.1 to 1.4 Å off their sites, and two O have formed a bond of 1.49 Å. At a charge of +2, with two unpaired electrons and 77% of the atoms' spin on two O, it has 9 O at 2.54 to 2.92 Å, where Si had 4 O at 1.61 Å, and lies 1.5 Å off the site, and 3 O atoms have moved 1.3 to 1.5 Å off their sites, and two O have formed a bond of 1.48 Å. At a charge of −1 the defect has the localised hole. 87% of its orbital is on one O. The O's bond to Si, of 1.56 Å, lengthens by 0.09 Å, and its bond to Ba, of 2.40 Å, lengthens by 0.32 Å. The O moves 0.28 Å relative to those neighbours.", "The following capture's numbers are only for information, and aren't settled, since the energy of one of its two charges isn't. At a charge of −1 the defect can capture an electron from the conduction-band bottom, which frees 3.43 eV. The atoms then move, by 7.0 amu^½ Å in mass-weighted distance, and give 1.53 eV to phonons, so the emission peaks at 1.89 eV. Of that relaxation, 0.50 eV is the correction for the cell's size, mostly for the ions' polarisation beyond it. The motion and its forces are only those within the cell. By the forces that set off that motion, the phonons' mean energy is 79 meV, and so the Huang–Rhys factor is 19. That makes the band 0.82 eV wide at half its height in the cold, and 0.86 eV at 300 K. The two states' parabolas cross 0.58 eV up, which is the classical barrier to capture without light. Any error in HSE06's gap passes into these energies.", "At a charge of +4 and 0 at least one starting structure didn't settle, or moved atoms too far out for this cell, and is left out. At a charge of −2 even the tetrahedra far from the defect turn, though they keep their bonds, so the energy there depends more than usual on the cell's size. At a charge of −2 the search's last stage found a form 1.3 eV lower in PBEsol. It isn't counted, since it moved atoms too far out for this cell, may have distorted the crystal as a whole, or didn't settle in r²SCAN, so such a state isn't ruled out, and the energy and levels at that charge may be off by as much.", "At a charge of +2 the last hole lies on the host, is repelled by the defect, and is bound by less than the valence-band top moves from r²SCAN to HSE06, so that charge isn't counted. At a charge of −2 a lower form was found that couldn't be counted, so its energy and levels aren't settled. That charge may be the lowest in mid-gap, so the energy there isn't settled. By this method a hole also traps itself in the perfect crystal, by 0.68 eV, so no more than the rest of its depth binds it to the defect. Whether a charge more positive than +1 is stable isn't known, since that turns on an energy that this method can't give.", "These numbers aren't settled, and are only for information. The charges that came out stable are +2, +1, −1 and −2. With the Fermi level at the valence-band top, the formation energy came out at 4.17 eV at a charge of +3, 3.96 eV at +2, 7.34 eV at 0, 9.28 eV at −1 and 13.65 eV at −2. Counted from the valence-band top, the runs put the level (+2/+1) at 0.80 eV, the level (+1/−1) at 2.26 eV and the level (−1/−2) at 4.37 eV. In mid-gap the formation energy came out at 5.39 eV.", "O₂ is taken as no richer than at 1000 K and 1 bar, and all else is at 0 K.", "The supercell's shape and volume were held, and the strain around this Ba reaches its images, so the formation energies may be too high or too low.", "HSE06 often makes so wide a gap too narrow, by a few tenths of an eV or, in the widest, by over 2 eV, so levels may lie further from one edge or both than is given, and one just inside the true gap may be missed. The edges' error also passes into the formation energies of charged states, and of those with a shallow or localised carrier.", "The chemical potentials rest on energies at 0 K in r²SCAN, by our DFT code, of the elements, the host and any competing phases, each relaxed within its symmetry and searched for lower magnetic states in small cells. Those phases were picked from lists of known and predicted crystals by earlier calculations and learned potentials' estimates, so one may have been missed. Unmeasured cells that seem to be only the host with a little of the guest weren't counted.", "Between the charges +2 and +1 this Ba's Bader charge changes by only 0.04 e, so the carriers that make that difference probably lie mostly on the host's atoms.", "Between the charges +1 and −2 this Ba's Bader charge changes by only 0.03 e, so the carriers that make that difference probably lie mostly on the host's atoms."], "on HSE06": ["Our DFT code then relaxed the perfect cell and 13 of the defect's structures in HSE06, on the same lattice. The perfect cell's atoms moved by up to 0.02 Å, which gained 0.04 eV, and the defect's structures were given the same moves beforehand. The valence-band top and the gap of 7.82 eV are HSE06's by our DFT code for the crystal's own cell, whose atoms were relaxed likewise, but on a k-mesh and with its symmetry kept. That widened the gap by 0.03 eV.", "The study in r²SCAN has these doubts. At a charge of +2 the last hole lies on the host, is repelled by the defect, and is bound by less than the valence-band top moves from r²SCAN to HSE06, so that charge isn't counted. At a charge of −2 a lower form was found that couldn't be counted, so its energy and levels aren't settled. That charge may be the lowest in mid-gap, so the energy there isn't settled. By this method a hole also traps itself in the perfect crystal, by 0.68 eV, so no more than the rest of its depth binds it to the defect. Whether a charge more positive than +1 is stable isn't known, since that turns on an energy that this method can't give. The hybrid started only from its structures and what those became in the other hybrid, so a level beside a charge of −2 isn't settled here either.", "A charge of +2 isn't counted, since in r²SCAN the last carrier at +2 lies on the host, and is repelled by the defect.", "This hybrid lacks a form that a semilocal search found. A form at a charge of −2, which couldn't be counted, may leave −1 unstable, so the energy and levels at −1 aren't settled.", "At each structure's end our DFT code searched for a lower electronic state, with the net spin free. The atoms were held in that search, so it can miss a state that is lower only once they have moved. For the states that count it found none more than 0.03 eV lower.", "At a charge of +4 the defect was also relaxed from the structure and spin that it has in DD-RSH-CAM, which didn't finish soundly. At a charge of +3 the defect was also relaxed from the structure and spin that it has in DD-RSH-CAM, which gave no clearly lower state that it holds tightly. At a charge of +2 the defect was also relaxed from the structure and spin that it has in DD-RSH-CAM, which gave no clearly lower state that it holds tightly. At a charge of 0 the defect was also relaxed from the structure and spin that it has in DD-RSH-CAM, which gave no clearly lower state that it holds tightly. At a charge of −1 the defect was also relaxed from the structure and spin that it has in DD-RSH-CAM, which gave no clearly lower state that it holds tightly.", "With r²SCAN, VASP also relaxed the states that are stable or nearly so in a larger supercell, of 162 atoms whose images lie 13.8 Å apart, and corrected them likewise. That changed their energies by +0.32 eV at +3, −0.15 eV at +2, −0.26 eV at +1, −0.01 eV at 0, −0.02 eV at −1 and −0.21 eV at −2. HSE06 wasn't run in that cell, and its energies at those charges are given the same changes. A still larger cell might move a level by up to as much again, either way. Any other charge takes the change of the nearest one that was repeated without a trapped carrier. Where its own hole is spread and not trapped, that state takes the change of the one without it.", "As the Fermi level rises through the gap, the defect's charge seems to go from +2 to +1, then −1, then −2. (+2/+1) isn't settled, and came out 0.81 eV above the valence-band top and 7.02 eV below the conduction-band bottom. (+1/−1) isn't settled, and came out 2.75 eV above the valence-band top and 5.07 eV below the conduction-band bottom. It takes more than one electron at once (negative U), and there the charge 0 lies 0.33 eV higher. (−1/−2) isn't settled, and came out 3.30 eV above the valence-band top and 4.53 eV below the conduction-band bottom.", "Counting from the valence-band top, the study from r²SCAN's energies, in HSE06's gap of 7.79 eV on r²SCAN's structure, has (+2/+1) at 0.80 eV; (+1/−1) unsettled at 2.26 eV; (−1/−2) at 4.37 eV. That study's energy at a charge of −1 isn't plain r²SCAN's, whose self-interaction tends to spread a carrier. The trapped hole's energy is taken from its orbital, as calculated in the same structure without that carrier. Not all of that study's levels are settled.", "At a charge of −2, it has 4 O at 2.36 to 2.60 Å, where Si had 4 O at 1.61 Å, and lies 0.9 Å off the site, and one O atom has moved 1.8 Å away from the defect's site. At a charge of −1, with one unpaired electron and 81% of the atoms' spin on one O, it has 4 O at 2.37 to 2.69 Å, where Si had 4 O at 1.61 Å, and lies 1.2 Å off the site, and one O atom has moved 1.7 Å away from the defect's site. At a charge of +1, with one unpaired electron and 84% of the atoms' spin on one O, it has 4 O at 2.32 to 2.82 Å, where Si had 4 O at 1.61 Å (of which 1 O is now 2.97 Å away), and lies 1.5 Å off the site, and 4 O atoms have moved 1.0 to 1.4 Å off their sites, and two O have formed a bond of 1.45 Å. At a charge of +2, with two unpaired electrons and 85% of the atoms' spin on two O, it has 9 O at 2.56 to 2.99 Å, where Si had 4 O at 1.61 Å, and lies 1.6 Å off the site, and 3 O atoms have moved 1.3 to 1.4 Å off their sites, and two O have formed a bond of 1.45 Å.", "The defect's own relaxation in HSE06 gained 1.68 eV at +4, 0.14 eV at +3, 0.09 eV at +2, 0.20 eV at +1, 0.02 eV at 0, 0.03 eV at −1 and 0.03 eV at −2. With self-interaction taken out, the study in r²SCAN traps a hole 4.37 eV from the valence-band top, at a charge of −1. Methods can differ by half an eV or more on such a carrier, even on one structure.", "The following capture's numbers are only for information, and aren't settled, since its level isn't. At a charge of −1 the defect can capture an electron from the conduction-band bottom, which frees 4.53 eV. Of that relaxation, 0.48 eV is the correction for the cell's size, mostly for the ions' polarisation beyond it. The motion and its forces are only those within the cell. By the forces that set off that motion, the phonons' mean energy is 81 meV, and so the Huang–Rhys factor is 20. That makes the band 0.86 eV wide at half its height in the cold, and 0.90 eV at 300 K. The two states' parabolas cross 1.3 eV up, which is the classical barrier to capture without light. Any error in HSE06's gap passes into these energies.", "At a charge of +4 and 0 at least one starting structure didn't settle, or moved atoms too far out for this cell, and is left out. At a charge of −1 and −2 even the tetrahedra far from the defect turn, though they keep their bonds, so the energy there depends more than usual on the cell's size. At a charge of −2 the search's last stage found a form 1.3 eV lower in PBEsol. It isn't counted, since it moved atoms too far out for this cell, may have distorted the crystal as a whole, or didn't settle in r²SCAN, so such a state isn't ruled out, and the energy and levels at that charge may be off by as much.", "HSE06 often makes so wide a gap too narrow, by a few tenths of an eV or, in the widest, by over 2 eV, so levels may lie further from one edge or both than is given, and one just inside the true gap may be missed.", "The search can miss holes that are trapped on separate anions, and the hybrid was given a further start for them only where its notes say so, on one choice of atoms. So a state with several holes may lie lower than any here, by some tenths of an eV or more, which would move or add levels on the valence band's side."], "on DD-RSH-CAM": ["Our DFT code then relaxed the perfect cell and twelve of the defect's structures in DD-RSH-CAM, on the same lattice. The perfect cell's atoms moved by up to 0.10 Å, which gained 1.10 eV, and the defect's structures were given the same moves beforehand. The valence-band top and the gap of 10.96 eV are DD-RSH-CAM's by our DFT code for the crystal's own cell, whose atoms were relaxed likewise, but on a k-mesh and with its symmetry kept. That widened the gap by 0.13 eV. DD-RSH-CAM's share of exact exchange falls from 100% at short range to 42% at long range, which is the inverse of the crystal's electronic permittivity, and is half way between at 0.3 Å.", "The study in r²SCAN has these doubts. At a charge of +2 the last hole lies on the host, is repelled by the defect, and is bound by less than the valence-band top moves from r²SCAN to HSE06, so that charge isn't counted. At a charge of −2 a lower form was found that couldn't be counted, so its energy and levels aren't settled. That charge may be the lowest in mid-gap, so the energy there isn't settled. By this method a hole also traps itself in the perfect crystal, by 0.68 eV, so no more than the rest of its depth binds it to the defect. Whether a charge more positive than +1 is stable isn't known, since that turns on an energy that this method can't give. The hybrid started only from its structures and what those became in the other hybrid, so a level beside a charge of −2 isn't settled here either.", "A charge of +4, +3 or +2 isn't counted, since in r²SCAN the last carrier at +2 lies on the host, and is repelled by the defect.", "At each structure's end our DFT code searched for a lower electronic state, with the net spin free. The atoms were held in that search, so it can miss a state that is lower only once they have moved. For the states that count it found none more than 0.03 eV lower.", "At a charge of +3 the defect was also relaxed from the structure and spin that it has in HSE06, which gave no clearly lower state that it holds tightly. At a charge of +2 the defect was also relaxed from the structure and spin that it has in HSE06, which gave no clearly lower state that it holds tightly. At a charge of 0 the defect was also relaxed from the structure and spin that it has in HSE06, which gave no clearly lower state that it holds tightly. At a charge of −1 the defect was also relaxed from the structure and spin that it has in HSE06, which gave no clearly lower state that it holds tightly.", "With r²SCAN, VASP also relaxed the states that are stable or nearly so in a larger supercell, of 162 atoms whose images lie 13.8 Å apart, and corrected them likewise. That changed their energies by +0.32 eV at +3, −0.15 eV at +2, −0.26 eV at +1, −0.01 eV at 0, −0.02 eV at −1 and −0.21 eV at −2. DD-RSH-CAM wasn't run in that cell, and its energies at those charges are given the same changes. A still larger cell might move a level by up to as much again, either way. Any other charge takes the change of the nearest one that was repeated without a trapped carrier. Where its own hole is spread and not trapped, that state takes the change of the one without it.", "As the Fermi level rises through the gap, the defect's charge seems to go from +4 to +3, then +2, then +1, then −1, then −2. (+4/+3) isn't settled, and came out 1.68 eV above the valence-band top and 9.28 eV below the conduction-band bottom. (+3/+2) isn't settled, and came out 2.10 eV above the valence-band top and 8.87 eV below the conduction-band bottom. (+2/+1) isn't settled, and came out 3.13 eV above the valence-band top and 7.84 eV below the conduction-band bottom. (+1/−1) lies 4.79 eV above the valence-band top and 6.17 eV below the conduction-band bottom. It takes more than one electron at once, but there the charge 0 lies 0.09 eV higher, so near that a negative U isn't shown. (−1/−2) isn't settled, and came out 5.67 eV above the valence-band top and 5.30 eV below the conduction-band bottom.", "Counting from the valence-band top, the study from r²SCAN's energies, in HSE06's gap of 7.8 eV, has (+2/+1) at 0.80 eV; (+1/−1) unsettled at 2.26 eV; (−1/−2) at 4.37 eV. That puts (+2/+1) 6.99 eV and (−1/−2) 3.43 eV below HSE06's conduction-band bottom. That study's energy at a charge of −1 isn't plain r²SCAN's, whose self-interaction tends to spread a carrier. The trapped hole's energy is taken from its orbital, as calculated in the same structure without that carrier. Not all of that study's levels are settled.", "At a charge of −2, it has 4 O at 2.35 to 2.62 Å, where Si had 4 O at 1.59 Å, and lies 1.0 Å off the site, and one O atom has moved 1.9 Å away from the defect's site. At a charge of −1, with one unpaired electron and 90% of the atoms' spin on one O, it has 4 O at 2.35 to 2.71 Å, where Si had 4 O at 1.59 Å, and lies 1.2 Å off the site, and one O atom has moved 1.8 Å away from the defect's site. At a charge of +1, with one unpaired electron and 89% of the atoms' spin on one O, it has 5 O at 2.32 to 2.83 Å, where Si had 4 O at 1.59 Å (of which 1 O is now 2.99 Å away), and lies 1.5 Å off the site, and 3 O atoms have moved 1.3 Å off their sites, and two O have formed a bond of 1.41 Å. At a charge of +2, with two unpaired electrons and 89% of the atoms' spin on two O, it has 9 O at 2.55 to 3.03 Å, where Si had 4 O at 1.59 Å, and lies 1.6 Å off the site, and 3 O atoms have moved 1.2 to 1.3 Å off their sites, and two O have formed a bond of 1.42 Å. At a charge of +3, with three unpaired electrons and 85% of the atoms' spin on three O, it has 9 O at 2.59 to 3.00 Å, where Si had 4 O at 1.59 Å, and lies 1.7 Å off the site, and one O atom has moved 2.1 Å off its site, and two O have formed a bond of 1.30 Å.", "The defect's own relaxation in DD-RSH-CAM gained 4.77 eV at +4, 1.08 eV at +3, 0.58 eV at +2, 0.90 eV at +1, 1.24 eV at 0, 0.45 eV at −1 and 0.48 eV at −2. With self-interaction taken out, the study in r²SCAN traps a hole 4.37 eV from the valence-band top, at a charge of −1. Methods can differ by half an eV or more on such a carrier, even on one structure.", "The following capture's numbers are only for information, and aren't settled, since its level isn't. At a charge of −1 the defect can capture an electron from the conduction-band bottom, which frees 5.30 eV. The atoms then move, by 6.1 amu^½ Å in mass-weighted distance, and give 1.90 eV to phonons, so the emission peaks at 3.40 eV. Of that relaxation, 0.51 eV is the correction for the cell's size, mostly for the ions' polarisation beyond it. The motion and its forces are only those within the cell. By the forces that set off that motion, the phonons' mean energy is 85 meV, and so the Huang–Rhys factor is 22. That makes the band 0.94 eV wide at half its height in the cold, and 0.98 eV at 300 K. The two states' parabolas cross 1.5 eV up, which is the classical barrier to capture without light. Any error in DD-RSH-CAM's gap passes into these energies.", "At a charge of +4 and 0 at least one starting structure didn't settle, or moved atoms too far out for this cell, and is left out. At a charge of +4, −1 and −2 even the tetrahedra far from the defect turn, though they keep their bonds, so the energy there depends more than usual on the cell's size. At a charge of −2 the search's last stage found a form 1.3 eV lower in PBEsol. It isn't counted, since it moved atoms too far out for this cell, may have distorted the crystal as a whole, or didn't settle in r²SCAN, so such a state isn't ruled out, and the energy and levels at that charge may be off by as much.", "In our tests on oxides of Zn, Cd or main-group metals, DD-RSH-CAM's gap was usually wider than the measured one, in nine of them by 0.7 eV on average. So this gap may be too wide, and levels may lie nearer one edge or both than is given.", "The search can miss holes that are trapped on separate anions, and the hybrid was given a further start for them only where its notes say so, on one choice of atoms. So a state with several holes may lie lower than any here, by some tenths of an eV or more, which would move or add levels on the valence band's side."]}, "run_times": ["HSE06 single point, with a search for lower states, in our DFT code (72 atoms): 142 s on 8 vCPUs (AMD EPYC).", "HSE06 relaxation, with a search for lower states, in our DFT code (72 atoms): 133 s on 8 vCPUs (AMD EPYC).", "HSE06 band edges of the host in our DFT code (9 atoms): 10 s on 16 vCPUs (AMD EPYC).", "HSE06 relaxation of the host's own cell in our DFT code (9 atoms): 19 s on 8 vCPUs (AMD EPYC).", "HSE06 band edges of the host in our DFT code (9 atoms): 29 s on 8 vCPUs (Intel Xeon).", "HSE06 relaxation, with a search for lower states, in our DFT code, 10 runs (72 atoms): 19 to 47 s each on one H200.", "HSE06 relaxation, with a search for lower states, in our DFT code, 4 runs (72 atoms): 17 to 53 s each on one H100.", "DD-RSH-CAM single point, with a search for lower states, in our DFT code (72 atoms): 212 s on 8 vCPUs (AMD EPYC).", "DD-RSH-CAM relaxation, with a search for lower states, in our DFT code (72 atoms): 233 s on 8 vCPUs (AMD EPYC).", "DD-RSH-CAM band edges of the host in our DFT code (9 atoms): 22 s on 16 vCPUs (AMD EPYC).", "DD-RSH-CAM relaxation of the host's own cell in our DFT code (9 atoms): 56 s on 8 vCPUs (AMD EPYC).", "DD-RSH-CAM band edges of the host in our DFT code (9 atoms): 30 s on 8 vCPUs (AMD EPYC).", "DD-RSH-CAM relaxation, with a search for lower states, in our DFT code, 4 runs (72 atoms): 62 to 92 s each on one H100.", "DD-RSH-CAM relaxation, with a search for lower states, in our DFT code, 9 runs (72 atoms): 31 to 80 s each on one H200.", "HSE06 single point, with a search for lower states, in our DFT code (72 atoms): 13 s on one H200.", "DD-RSH-CAM single point, with a search for lower states, in our DFT code (72 atoms): 18 s on one H100.", "HSE06 single point of a reference in our DFT code, 2 runs (1 to 2 atoms): 11 to 19 s each on 8 vCPUs (AMD EPYC).", "r²SCAN single point, with a search for lower states, in our DFT code, 5 runs (72 atoms): 26 to 152 s each on 8 vCPUs (AMD EPYC).", "r²SCAN single point of a reference in our DFT code, 2 runs (1 to 2 atoms): 2 to 3 s each on 8 vCPUs (AMD EPYC)."]}